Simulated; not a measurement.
{"formula": "Cs3NaAu2As2", "space_group": "Pm", "property": "electric field gradients and quadrupole couplings", "method": {"name": "r²SCAN+rVV10", "program": "dft", "known_error": "These runs use's own PAW data, which differ from the ground state's."}, "notes": ["The gradients are for atoms at rest. Vzz is the tensor's principal value of largest size. A coupling is the size of eQVzz/h, for the isotope's tabulated quadrupole moment Q (Stone, IAEA, INDC(NDS)-0833, 2021). A site's number counts its element's sites in the structure's order.", "Spin–orbit coupling is left out, which can move the gradients at and beside Au. In our tests it moved some heavy elements' by next to nothing, and Bi's in Bi₂Se₃ by over half."], "caution": "Some of these results are doubtful; see the notes after them.", "structure": {"cell": {"a": 6.683, "b": 6.296, "c": 6.574, "beta": 105.82}, "sites": [["Cs", "1a", 0, 0, 0], ["Cs", "1a", 0.3321, 0, 0.6408], ["Cs", "1b", 0.6546, 0.5, 0.9243], ["Na", "1b", 0.3821, 0.5, 0.3286], ["Au", "2c", 0.8077, 0.2426, 0.4486], ["As", "1a", 0.5489, 0, 0.2119], ["As", "1b", 0.0791, 0.5, 0.6318]], "relaxed_in": "r²SCAN+rVV10", "starting_structure": "a calculated one from the Open Quantum Materials Database"}, "values": {"sites": {"Cs1": {"Vzz_1e21_V_per_m2": -7.56, "asymmetry": 0.97, "isotope": "133Cs", "quadrupole_coupling_size_MHz": 0.627, "highest_NQR_line_MHz": 0.121}, "Cs2": {"Vzz_1e21_V_per_m2": -5.69, "asymmetry": 0.12, "isotope": "133Cs", "quadrupole_coupling_size_MHz": 0.472, "highest_NQR_line_MHz": 0.101}, "Cs3": {"Vzz_1e21_V_per_m2": -7.19, "asymmetry": 0.38, "isotope": "133Cs", "quadrupole_coupling_size_MHz": 0.596, "highest_NQR_line_MHz": 0.126}, "Na": {"Vzz_1e21_V_per_m2": 1.09, "asymmetry": 0.67, "isotope": "23Na", "quadrupole_coupling_size_MHz": 2.74, "highest_NQR_line_MHz": 1.47}, "Au": {"Vzz_1e21_V_per_m2": -52.0, "asymmetry": 0.12, "Vzz_axis": "towards a neighbouring As", "isotope": "197Au", "quadrupole_coupling_size_MHz": 688, "highest_NQR_line_MHz": 345}, "As1": {"Vzz_1e21_V_per_m2": -13.6, "asymmetry": 0.29, "isotope": "75As", "quadrupole_coupling_size_MHz": 102, "highest_NQR_line_MHz": 51.8}, "As2": {"Vzz_1e21_V_per_m2": -2.74, "asymmetry": 0.88, "isotope": "75As", "quadrupole_coupling_size_MHz": 20.6, "highest_NQR_line_MHz": 11.5}}}, "ground_state": {"method": "r²SCAN+rVV10", "program": "dft", "energy_above_hull_meV_per_atom": 51, "magnetic_order": "none"}, "notes_on_the_results": {"notes": ["Among the atoms of Au, Vzz lies along 2 different directions.", "By Löwdin's projections in the DFT code, Au's d orbitals hold 9.68 electrons, and dxy + dx²−y² − (dxz + dyz)/2 − dz² is +0.17, with z along the axis of Vzz. These counts move charge from anions to cations, so they compare only between sites with like neighbours, and to about 0.03 electron. A positive imbalance makes Vzz more positive, but uneven p orbitals, which aren't counted, often outweigh it.", "The gradient at Au is less sure than the known error says. Those of linear gold(I) were 11 to 38% too small, and those of square-planar gold(III) up to 1.9 mm/s off, most of all where the measured one is near zero.", "Where the asymmetry is near 1, Vzz's sign and axis say little.", "The remaining notes are on the crystal's structure and ground state.", "At its size, the gap in r²SCAN+rVV10 is typically 20 to 40% too narrow, by our tests, and can be under half the real one."]}, "run_times": {"this_property": ["r²SCAN+rVV10 single point with electric field gradients (8 atoms, 144 k-points): 64 s on 4 vCPUs (Intel Xeon).", "r²SCAN+rVV10 single point (8 atoms, 144 k-points): 41 s on 4 vCPUs (Intel Xeon).", "Together these used 7.0 vCPU-minutes."]}}